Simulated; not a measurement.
{"formula": "Gd(HF)(BF4)2F", "space_group": "P2_1/m", "property": "refractive index and optical absorption", "method": {"name": "r²SCAN by independent particles, moved to HSE06's gap, without excitons, local fields, phonons or spin–orbit coupling", "program": "dft", "known_error": "We have no test on magnets, and in our tests on 54 other crystals with direct gaps over 1.2 eV, it missed the refractive index measured below the gap by 3% on average."}, "notes": ["In a magnet one shift for all transitions is crude, and those within an ion's own shell, which colour many such crystals, are missing. r²SCAN misplaces the f levels of Gd, so the transitions from or to them are unreliable.", "The onsets rest on HSE06's gap, which is too narrow in such halides, and leave out excitons, which lower a real edge and so take back part of that error. In our tests on five, that gap lay from 1.5 eV under the measured edge of absorption to 0.3 above it.", "Coordinates of k are in the reciprocal axes of the conventional cell.", "The remaining notes are on the crystal's structure and ground state.", "The gap of a halide in r²SCAN is typically 25 to 35% too narrow, by our tests.", "r²SCAN can choose the wrong magnetic order, or give one to a crystal that really has none."], "caution": "The crystal's structure or ground state is in some doubt; see the notes after the results.", "structure": {"cell": {"a": 7.03, "b": 5.759, "c": 8.648, "beta": 113.12}, "sites": [["Gd", "2e", 0.2307, 0.25, 0.1553], ["B", "2e", 0.4223, 0.25, 0.8107], ["B", "2e", 0.7399, 0.25, 0.5499], ["H", "2e", 0.9417, 0.25, 0.3559], ["F", "2a", 0, 0, 0], ["F", "2e", 0.2761, 0.25, 0.8852], ["F", "2e", 0.3311, 0.25, 0.6405], ["F", "2e", 0.5692, 0.25, 0.3966], ["F", "2e", 0.9212, 0.25, 0.5211], ["F", "2e", 0.9437, 0.25, 0.2453], ["F", "4f", 0.2642, 0.5521, 0.3566], ["F", "4f", 0.4488, 0.5516, 0.1304]], "relaxed_in": "r²SCAN", "starting_structure": "a guess, made by putting other elements into another crystal's structure, and relaxing or resizing it with learned potentials"}, "values": {"refractive_index_at_long_wavelengths": 1.38, "electronic_permittivity": 1.91, "refractive_index_at_589_nm": 1.39, "birefringence_at_long_wavelengths": 0.008, "birefringence_at_589_nm": 0.008, "abbe_number": 150, "onset_of_direct_absorption_at_1_per_μm_eV": 9.58, "onset_above_band_gap_eV": 0.1, "onset_of_direct_absorption_at_10_per_μm_eV": 12.34, "direct_absorption_at_589_nm_per_μm": 0, "efficiency_of_an_ideal_solar_cell_0.5_μm_thick_by_direct_absorption_percent": 0.0}, "ground_state": {"method": "r²SCAN", "program": "dft", "energy_above_hull_meV_per_atom": 0, "magnetic_order": "antiferromagnetic", "kind_of_order_is_decided_in_this_method": false}, "notes_on_the_results": {"notes": ["Every transition is moved up by 3.37 eV, which makes the least direct gap 9.48 eV, as in HSE06. That is also its band gap, to within 0.02 eV.", "The transition across r²SCAN's least direct gap, at the zone-boundary point k = (0, 0, 0.5), is forbidden or nearly so: its Kane energy 2|p|²/m is under 0.01 eV. No transition at that point up to 3.0 eV higher has a mean Kane energy of 1 eV.", "The polarisations' onsets lie close together: their spread, from where one reaches 1 per μm to where all do, is 0.07 eV.", "Up to 16 eV, the mean ε₂, smoothed by 0.1 eV, has peaks of 0.17 at 9.8 eV, 1.2 at 13.1 eV, 1.6 at 14.5 eV and 1.4 at 15.7 eV.", "The remaining notes are on the crystal's structure and ground state.", "The magnetic order is undecided, since the lowest states are too close to rank with confidence.", "The gap depends on the order: in r²SCAN and on the same k-points, another state, with a net moment of 7.0 μB per formula unit, has a gap that is 0.08 eV narrower."]}, "run_times": {"this_property": ["HSE06 single point with band energies (28 atoms, 24 k-points, bands at 4 k-points, spin-polarised): 37 s on 16 vCPUs (AMD EPYC).", "r²SCAN single point with independent-particle optics (28 atoms, 144 k-points, 72-point k-mesh for the optics, 198 bands, k·p interpolation between the k-points, spin-polarised): 2.2 min on 16 vCPUs (Intel Xeon).", "r²SCAN single point with independent-particle optics (28 atoms, 144 k-points, 1 k-point for the optics, 77 empty bands, spin-polarised): 76 s on 16 vCPUs (AMD EPYC).", "Together these used 66 vCPU-minutes."]}}